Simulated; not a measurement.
{"title": "Zn(C₂H₅)₂(g) → ZnC₂H₅* + C₂H₅*, at two atoms of one trimer (bare As and bare As) on InAs(111)B-2×2", "sort": "dissociative adsorption", "process": "epitaxy on InAs from the vapour, or its doping, pretreatment or contamination", "equation": "Zn(C₂H₅)₂(g) → ZnC₂H₅* + C₂H₅*", "surface": "InAs(111)B-2×2: one As trimer and one rest atom in each 2×2 unit. It is clean. The site is two atoms of one trimer (As and As), which are bare. In the equation, * marks a group on the surface.", "molecules": ["diethylzinc"], "series": [{"series": "dissociative adsorption, as the reaction changes (crystal: InAs; face: (111)B-2×2; cover of the other sites: none; at two atoms of one trimer (bare As and bare As))", "what_changes": "the reaction", "here": "Zn(C₂H₅)₂(g) → ZnC₂H₅* + C₂H₅*"}, {"series": "dissociative adsorption, as the crystal changes (reaction: Zn(C₂H₅)₂(g) → ZnC₂H₅* + C₂H₅*; face: (111)B-2×2; cover of the other sites: none; at two atoms of one trimer (bare As and bare As))", "what_changes": "the crystal", "here": "InAs"}, {"series": "dissociative adsorption, as the face changes (reaction: Zn(C₂H₅)₂(g) → ZnC₂H₅* + C₂H₅*; crystal: InAs; cover of the other sites: none)", "what_changes": "the face", "here": "(111)B-2×2, at two atoms of one trimer (bare As and bare As)"}], "method": {"slab": "The slab has 6 atomic layers, and was built at the bulk's r²SCAN+rVV10 lattice constants. Its lowest two layers are held, as is the underside's ending of H on three dangling bonds in four and AsH₃ on the fourth. The top's reconstruction and cover were chosen, and weren't tested against others. For this record DFT relaxed all but the 45 held atoms of the slab's 102 (In₃₆As₄₈H₁₈), in a periodic cell of 14.90 by 14.90 Å at 60° (1.92 nm²) that is 30 Å high.", "dft": "Plane-wave PAW DFT in our DFT code, with a cutoff of 510 eV (around which the plane waves fade out), a 2×2 mesh of k-points shifted from Γ by 0.5 and 0.5 of a step, Gaussian smearing of 0.02 eV and a dipole correction. Each gas is one molecule in a box, at the same cutoff. Structures were converged on r²SCAN+rVV10's own forces, to 0.03 eV/Å unless a doubt says otherwise, by our optimiser, in which a learned potential only chooses the next point. Each energy is then a single point with a search for lower electronic states, magnetic ones included. The values in HSE06-D3(BJ), rev-vdW-DF2 and RPBE are such single points on r²SCAN+rVV10's structures, and not those methods' own minima or saddles. RPBE has no dispersion term, so can put a state that dispersion binds, as it does a large adsorbed molecule, far too high.", "search": "Paths were searched with the potential PET-MAD (PET-MAD-S 1.6, learned from r²SCAN without spin), with D3(BJ) added. From 2 choices of reacting atoms it relaxed 112 poses with the bonds half made, tried to climb from 22 of them to saddles, and drove the bonds from 26 other starts, and found 1 path. One of the lowest paths was then tried in DFT. Each saddle has a negative curvature in DFT, and was followed down on both sides. A lower path, or another reaction altogether, may exist. Any barrier between the gas and the path's start wasn't searched for in DFT.", "zero_point_terms": "They are harmonic, from the vibrations of 20 atoms at and around the reacting bonds, with all the others held. Each is for r²SCAN+rVV10's own states, and needn't suit a method whose value is between others.", "warnings": "The optimiser's points go through the program's interface for dynamics, which can warn of a trajectory's energy whenever the search jumps to an unrelated structure. A real change of electronic state at a given structure shows against its single point, and is then listed as a doubt."}, "known_errors": ["This sort of step missed our check against measurements. Against 3 measured activation energies of hydrides' and HCl's sticking on Si(001) and Ge(001), with zero-point terms added and the lowest of our mechanisms for each, r²SCAN+rVV10 was off by 0.33 eV on average (98% of their mean size), and too low in each. On the same structures the error was 0.26 eV (77%) in HSE06-D3(BJ), 0.21 eV (62%) in rev-vdW-DF2, 0.19 eV (57%) in RPBE. An apparent activation energy of sticking is only a rough measure of the saddle's energy from the gas.", "In 94 random steps of this kind, a second search with two to four times the tries found a path more than 0.1 eV lower, or one with no barrier, in 6, where barriers averaged 1.0 eV. Six slower ones hadn't ended, and neither search can find a mechanism that wasn't among its routes.", "On our structures, mostly of non-metals, VASP's single points repeated 133 of r²SCAN+rVV10's barriers to 0.008 eV on average (1% of their mean size), and 159 reaction energies to 0.012 eV (1%). A finer k-mesh moved such values by under 0.01 eV on average (under 1%), and by 0.17 eV at most.", "Energies are electronic ones, extrapolated to no smearing, with no zero-point, thermal or entropy terms and no spin–orbit coupling. They hold for this slab and coverage, and the slab's size wasn't varied for this case."], "reacting_bonds": {"site_and_mechanism": "ZnC₂H₅ goes to a surface As atom and C₂H₅ to the other", "bonds_to_form": ["Zn103–As98", "C104–As97"], "bonds_to_break": ["Zn103–C104"], "bonds_free_to_break_or_stay": ["As97–As98"]}, "outcome": "One saddle was found on the path.", "values": [{"quantity": "barrier", "definition": "The energy of the saddle less that of the path's start.", "eV": {"r²SCAN+rVV10": 0.76, "HSE06-D3(BJ)": 0.8, "rev-vdW-DF2": 0.79, "RPBE": 0.92}, "agreement": "The slab's 3 methods with dispersion span 0.04 eV, or 5% of r²SCAN+rVV10's value.", "zero_point_term_to_add_eV": {"r²SCAN+rVV10": -0.02}}, {"quantity": "saddle's energy from the gas", "definition": "The energy of the saddle less that of the reactants apart. It's negative where the saddle lies below the gas's level.", "eV": {"r²SCAN+rVV10": 0.1, "HSE06-D3(BJ)": -0.02, "rev-vdW-DF2": 0.29, "RPBE": 1.43}, "agreement": "The slab's 3 methods with dispersion lie on both sides of zero, and span 0.31 eV. RPBE, without dispersion, has the same sign as r²SCAN+rVV10.", "zero_point_term_to_add_eV": {"r²SCAN+rVV10": -0.01}}, {"quantity": "reverse barrier", "definition": "The energy of the saddle less that of the path's end.", "eV": {"r²SCAN+rVV10": 1.38, "HSE06-D3(BJ)": 1.54, "rev-vdW-DF2": 1.32, "RPBE": 1.51}, "agreement": "The slab's 3 methods with dispersion span 0.22 eV, or 16% of r²SCAN+rVV10's value.", "zero_point_term_to_add_eV": {"r²SCAN+rVV10": -0.06}}, {"quantity": "largest rise", "definition": "Each method's own largest rise from one state to a later one, between the reactants and the products, among the states that it calculated. In r²SCAN+rVV10 it's from the path's start to the saddle.", "eV": {"r²SCAN+rVV10": 0.76, "HSE06-D3(BJ)": 0.8, "rev-vdW-DF2": 0.79, "RPBE": 1.43}, "agreement": "The slab's 3 methods with dispersion span 0.04 eV, or 5% of r²SCAN+rVV10's value.", "zero_point_term_to_add_eV": {"r²SCAN+rVV10": -0.02}}, {"quantity": "adsorption energy", "definition": "The energy of the path's start less that of the reactants apart. It's negative where the gas binds, before it reacts. Only places near the reacting sites were searched.", "eV": {"r²SCAN+rVV10": -0.66, "HSE06-D3(BJ)": -0.83, "rev-vdW-DF2": -0.5, "RPBE": 0.5}, "agreement": "The slab's 3 methods with dispersion agree on the sign, and span 0.33 eV, or 50% of r²SCAN+rVV10's value. RPBE, without dispersion, has the opposite sign to r²SCAN+rVV10.", "zero_point_term_to_add_eV": {"r²SCAN+rVV10": 0.02}}, {"quantity": "reaction energy", "definition": "The energy of the path's end less that of the reactants apart. It's negative where the step releases energy. The product is the minimum in which this path ends, and may not be the lowest.", "eV": {"r²SCAN+rVV10": -1.28, "HSE06-D3(BJ)": -1.56, "rev-vdW-DF2": -1.03, "RPBE": -0.09}, "agreement": "The slab's 3 methods with dispersion agree on the sign, and span 0.53 eV, or 41% of r²SCAN+rVV10's value. RPBE, without dispersion, has the same sign as r²SCAN+rVV10.", "zero_point_term_to_add_eV": {"r²SCAN+rVV10": 0.06}}], "rate_constants": {"about": "log₁₀ of rates in s⁻¹ over one saddle at one site, by harmonic transition-state theory. Each takes its method's energies, and r²SCAN+rVV10's quantum vibrations of the atoms that the zero-point terms cover, with those under 50 cm⁻¹ raised to that. The spread is that of the methods with dispersion. It isn't the whole error, since tunnelling, other paths, anharmonic motion and the other atoms' entropy are left out. None is given where a barrier is too low for the theory, or from a molecule that the method binds by under 3kT. They haven't been checked against measurements, and aren't rates of growth or etching.", "tables": [{"of": "From the gas over the saddle. It's for a free site and an ideal gas at 1 Torr, and holds while adsorbed molecules mostly desorb again. None is given where they would mostly fill the site.", "rates": [{"celsius": 400, "log10_per_second": {"r²SCAN+rVV10": -0.7, "HSE06-D3(BJ)": 0.2, "rev-vdW-DF2": -2.1, "RPBE": -10.6}, "spread_in_decades": 2.3}, {"celsius": 550, "log10_per_second": {"r²SCAN+rVV10": -0.4, "HSE06-D3(BJ)": 0.3, "rev-vdW-DF2": -1.6, "RPBE": -8.6}, "spread_in_decades": 1.9}, {"celsius": 700, "log10_per_second": {"r²SCAN+rVV10": -0.2, "HSE06-D3(BJ)": 0.4, "rev-vdW-DF2": -1.2, "RPBE": -7.1}, "spread_in_decades": 1.6}]}, {"of": "From the path's start over the saddle. The molecule can desorb instead, so this doesn't rank gases by how readily they react.", "rates": [{"celsius": 400, "log10_per_second": {"r²SCAN+rVV10": 6.9, "HSE06-D3(BJ)": 6.5, "rev-vdW-DF2": 6.7, "RPBE": null}, "spread_in_decades": 0.4}, {"celsius": 550, "log10_per_second": {"r²SCAN+rVV10": 7.9, "HSE06-D3(BJ)": 7.6, "rev-vdW-DF2": 7.7, "RPBE": null}, "spread_in_decades": 0.3}, {"celsius": 700, "log10_per_second": {"r²SCAN+rVV10": 8.6, "HSE06-D3(BJ)": 8.4, "rev-vdW-DF2": 8.5, "RPBE": null}, "spread_in_decades": 0.2}]}, {"of": "Backwards from the path's end over the saddle.", "rates": [{"celsius": 400, "log10_per_second": {"r²SCAN+rVV10": 3.1, "HSE06-D3(BJ)": 1.9, "rev-vdW-DF2": 3.5, "RPBE": 2.0}, "spread_in_decades": 1.6}, {"celsius": 550, "log10_per_second": {"r²SCAN+rVV10": 4.9, "HSE06-D3(BJ)": 3.9, "rev-vdW-DF2": 5.2, "RPBE": 4.1}, "spread_in_decades": 1.3}, {"celsius": 700, "log10_per_second": {"r²SCAN+rVV10": 6.2, "HSE06-D3(BJ)": 5.3, "rev-vdW-DF2": 6.5, "RPBE": 5.5}, "spread_in_decades": 1.2}]}]}, "states": {"about": "All of these are r²SCAN+rVV10's, unless a key names another method. An atom's number is its place in the cell, and a bonded neighbour is any atom within about 1.3 times the sum of the covalent radii, which at a saddle can be a mere contact. Energies count from the surface before the step, with any arriving gas far away. An imaginary wavenumber is from DFT's curvature along a direction that the optimiser's model gave, so its size is a lower limit. Bader's charges are left out where their basins were doubtful, and on a slab with covalent bonds between like atoms, where their signs can mislead. Löwdin's are on another scale, and are too positive by the electrons that their orbitals miss, as their mean shows. A slab's gap and edges are those of the whole thin slab at its k-points, surface states and underside included, so they aren't the material's own. Those points omit Γ, so they can overstate even the slab's gap, and serve only to compare states. Where a molecule has no bound empty level, its LUMO is a state of its box. The dipole is the whole cell's, and is positive where its positive end is on top.", "in_order": [{"state": "the surface before the step", "is": "a minimum", "lengths_Å": {"As97–As98": 2.49}, "bonded_neighbours_Å": {"As97": "As4 2.45, As98 2.49, As99 2.50", "As98": "As6 2.45, As99 2.49, As97 2.49"}, "loewdin_charges_e": {"As97": 0.08, "As98": 0.08, "mean of all atoms": 0.03}, "gap_eV": {"r²SCAN+rVV10": 1.37, "HSE06-D3(BJ)": 1.68}, "band_edges_from_the_vacuum_eV": {"r²SCAN+rVV10": {"highest_filled": -5.44, "lowest_empty": -4.07}, "HSE06-D3(BJ)": {"highest_filled": -5.61, "lowest_empty": -3.93}}, "dipole_e_Å": -1.62}, {"state": "the arriving gas", "is": "a molecule of ZnC₄H₁₀", "lengths_Å": {"Zn103–C104": 1.93}, "bonded_neighbours_Å": {"Zn103": "C111 1.93, C104 1.93", "C104": "H110 1.10, H109 1.10, C105 1.53, Zn103 1.93"}, "loewdin_charges_e": {"Zn103": 1.12, "C104": -0.78, "mean of all atoms": 0.04}, "homo_lumo_gap_eV": {"r²SCAN+rVV10": 5.11, "HSE06-D3(BJ)": 5.47}}, {"state": "the path's start", "is": "a minimum", "energy_eV": -0.66, "lengths_Å": {"Zn103–As98": 3.47, "C104–As97": 3.44, "Zn103–C104": 1.95, "As97–As98": 2.5}, "bonded_neighbours_Å": {"As97": "As4 2.46, As99 2.49, As98 2.50", "As98": "As6 2.45, As99 2.49, As97 2.50", "Zn103": "C111 1.95, C104 1.95, As2 2.98", "C104": "H109 1.10, H110 1.10, C105 1.53, Zn103 1.95"}, "loewdin_charges_e": {"As97": 0.07, "As98": 0.07, "Zn103": 1.17, "C104": -0.74, "mean of all atoms": 0.03}, "gap_eV": {"r²SCAN+rVV10": 1.37, "HSE06-D3(BJ)": 1.68}, "dipole_e_Å": -1.65, "other_bonds_since_the_reactants": "As2–Zn103 formed"}, {"state": "the saddle", "is": "a saddle", "energy_eV": 0.1, "lengths_Å": {"Zn103–As98": 3.23, "C104–As97": 2.38, "Zn103–C104": 2.24, "As97–As98": 2.6}, "angles_deg": {"C104–Zn103–As98": 110, "As97–As98–Zn103": 51, "Zn103–C104–As97": 68, "As98–As97–C104": 130}, "imaginary_wavenumber_per_cm": 152, "bonded_neighbours_Å": {"As97": "C104 2.38, As4 2.46, As98 2.60, Zn103 2.57", "As98": "As99 2.41, As6 2.45, As97 2.60", "Zn103": "C111 1.96, C104 2.24, As2 2.55, As97 2.57", "C104": "H109 1.09, H110 1.11, C105 1.51, Zn103 2.24, As97 2.38"}, "loewdin_charges_e": {"As97": 0.01, "As98": 0.08, "Zn103": 1.26, "C104": -0.54, "mean of all atoms": 0.03}, "gap_eV": {"r²SCAN+rVV10": 0.74, "HSE06-D3(BJ)": 1.04}, "dipole_e_Å": -1.59, "other_bonds_since_the_reactants": "As2–Zn103 formed, and As97–As99 parted"}, {"state": "the path's end", "is": "a minimum", "energy_eV": -1.28, "lengths_Å": {"Zn103–As98": 2.43, "C104–As97": 1.98, "Zn103–C104": 4.31, "As97–As98": 3.51}, "bonded_neighbours_Å": {"As97": "C104 1.98, As4 2.42, As99 2.50, Zn103 2.72", "As98": "Zn103 2.43, As6 2.46, As99 2.48", "Zn103": "C111 1.95, As98 2.43, As97 2.72", "C104": "H109 1.09, H110 1.09, C105 1.52, As97 1.98"}, "loewdin_charges_e": {"As97": 0.14, "As98": -0.32, "Zn103": 1.12, "C104": -0.4, "mean of all atoms": 0.03}, "gap_eV": {"r²SCAN+rVV10": 1.33, "HSE06-D3(BJ)": 1.65}, "dipole_e_Å": -1.43, "other_bonds_since_the_reactants": "As97–Zn103 formed"}]}, "structures": {"about": "Positions in Å of the reacting groups and the atoms that hold them, with the vacuum along +z. The slab is periodic in its plane, so two bonded atoms may be printed a cell apart. The minima and saddles are r²SCAN+rVV10's.", "the path's start": "As2 12.41 0.00 17.60; As4 8.76 2.27 16.92; As6 12.28 4.31 16.91; As97 9.19 3.13 19.18; As98 11.36 4.38 19.17; As99 9.20 5.62 19.13; Zn103 11.64 1.09 20.26; C104 10.02 -0.01 20.31; C105 9.13 0.15 21.54; H106 8.30 -0.56 21.54; H107 9.70 0.00 22.46; H108 8.70 1.15 21.59; H109 9.43 0.10 19.39; H110 10.43 -1.03 20.27; C111 13.32 1.93 20.78; C112 14.13 0.94 21.63; H113 15.09 1.36 21.95; H114 13.59 0.66 22.54; H115 14.34 0.02 21.09; H116 13.89 2.24 19.90; H117 13.12 2.84 21.36", "the saddle": "As2 12.34 0.04 17.38; As4 8.77 2.17 16.94; As6 12.29 4.33 16.95; As97 9.44 2.57 19.28; As98 11.33 4.35 19.20; As99 9.33 5.69 19.21; Zn103 11.57 1.15 19.53; C104 9.54 0.28 19.92; C105 9.26 0.27 21.41; H106 8.87 -0.71 21.73; H107 10.16 0.47 21.99; H108 8.51 1.02 21.68; H109 8.65 0.13 19.31; H110 10.23 -0.53 19.63; C111 12.94 1.28 20.92; C112 13.47 -0.10 21.30; H113 14.31 -0.05 22.01; H114 12.70 -0.72 21.76; H115 13.84 -0.65 20.42; H116 13.75 1.91 20.53; H117 12.54 1.80 21.80", "the path's end": "As2 12.38 0.02 17.60; As4 8.67 2.18 16.82; As6 12.37 4.35 16.94; As97 9.01 2.84 19.13; As98 11.75 5.04 19.23; As99 9.29 5.32 19.25; Zn103 11.55 2.77 20.08; C104 7.27 2.38 19.96; C105 7.25 2.77 21.43; H106 6.30 2.47 21.89; H107 8.06 2.30 21.99; H108 7.34 3.85 21.55; H109 6.47 2.86 19.40; H110 7.18 1.29 19.83; C111 11.93 1.20 21.18; C112 10.83 0.15 21.12; H113 11.06 -0.73 21.74; H114 9.87 0.54 21.47; H115 10.67 -0.22 20.10; H116 12.88 0.78 20.85; H117 12.08 1.55 22.20"}, "run_times": ["relaxations with the learned potential PET-MAD and D3(BJ) (102 atoms): 26 s on 8 vCPUs (AMD EPYC).", "search for the step's paths with the learned potential PET-MAD and D3(BJ) (117 atoms): 5,461 s on 16 vCPUs (Intel Xeon).", "r²SCAN+rVV10 relaxation in our DFT code, with the learned potential PET-MAD choosing the steps, 4 runs (102 to 117 atoms): 94 to 553 s each on 16 vCPUs (AMD EPYC, Intel Xeon).", "r²SCAN+rVV10 single point in our DFT code, with a search for lower electronic states, 7 runs (102 to 117 atoms): 210 to 637 s each on 16 vCPUs (AMD EPYC, AMD EPYC 9755, Intel Xeon 6975P-C, Intel Xeon Platinum 8488C).", "r²SCAN+rVV10 relaxation of a molecule in our DFT code, with the learned potential PET-MAD choosing the steps (15 atoms): 31 s on 8 vCPUs (AMD EPYC).", "r²SCAN+rVV10 single point of a molecule in our DFT code, with a search for lower electronic states (15 atoms): 25 s on 8 vCPUs (AMD EPYC).", "r²SCAN+rVV10 search for saddles and their ends in our DFT code, with the learned potential PET-MAD choosing the steps (117 atoms): 4,927 s on 16 vCPUs (AMD EPYC).", "rev-vdW-DF2 single point of a molecule in our DFT code, with a search for lower electronic states (15 atoms): 20 s on 8 vCPUs (AMD EPYC).", "RPBE single point of a molecule in our DFT code, with a search for lower electronic states (15 atoms): 10 s on 8 vCPUs (AMD EPYC).", "HSE06-D3(BJ) single point of a molecule in our DFT code, with a search for lower electronic states (15 atoms): 30 s on 8 vCPUs (AMD EPYC).", "rev-vdW-DF2 single point in our DFT code, with a search for lower electronic states (102 atoms): 129 s on 16 vCPUs (AMD EPYC).", "RPBE single point in our DFT code, with a search for lower electronic states (102 atoms): 130 s on 16 vCPUs (AMD EPYC).", "HSE06-D3(BJ) single point in our DFT code, with a search for lower electronic states (102 atoms): 40 s on one H200.", "rev-vdW-DF2 single points on 3 structures in our DFT code, with a search for lower electronic states (117 atoms): 1,761 s on 16 vCPUs (Intel Xeon Platinum 8488C).", "RPBE single points on 3 structures in our DFT code, with a search for lower electronic states (117 atoms): 1,263 s on 16 vCPUs (Intel Xeon Platinum 8488C).", "HSE06-D3(BJ) single points on 3 structures in our DFT code, with a search for lower electronic states (117 atoms): 137 s on one H100.", "r²SCAN+rVV10 force constants by finite differences in our DFT code, 4 runs (102 to 117 atoms): 700 to 11,829 s each on 16 vCPUs (AMD EPYC, Intel Xeon, Intel Xeon 6975P-C).", "r²SCAN+rVV10 force constants by finite differences in our DFT code (15 atoms): 598 s on 8 vCPUs (Intel Xeon)."]}